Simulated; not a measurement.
{"material": "amorphous Si₈₈Ge₇B₅ oxide", "family": "silicate glasses and oxynitrides", "design": {"base": "Si", "second": "B", "second_percent": 5, "third": "Ge", "third_percent": 7, "fourth": null, "fourth_percent": 0, "nitrogen": 0}, "nominal_atomic_percent": {"B": 1.68, "Ge": 2.35, "O": 66.39, "Si": 29.58}, "method": "One cell of this glass, which learned potentials quenched from the melt and DFT then relaxed. One cell's values scatter about the glass's. Springs kept the hot anions from pairing. So fast a quench leaves more disorder than a real glass has, and the composition may really crystallise or unmix. VASP then calculated the cells in r²SCAN+rVV10 at one k-point, without spin. A cell counts as relaxed if no force is over 0.15 eV/Å. A learned potential proposes how the ions follow a strain or a field, and directions in which it slides are pinned. That can leave one cell's modulus a fifth too high. The moduli are Voigt's averages, an upper bound. Neighbours are counted within 1.32 times the cation's usual distance to its three nearest anions, and their means are over the cations. The mean bond length averages each kind of bond's median. The formation energy is from the elements' crystals and molecules, whose runs had their own cutoff and k-meshes, with no correction. The electrons' responses are plain r²SCAN's. The spectrum is of independent electrons on a finer mesh, with the empty bands raised by HSE06's shift. Tauc's line is fitted where α is 30,000 to 200,000 per cm, and no gap is given where it ends well below the cells' lowest transitions. The index is at 633 nm, from ε∞ in a finite field, with that spectrum's dispersion.", "check_against_measurements": {"summary": "Against measurements on dense films and bulk glasses of oxides and oxynitrides, this method's mean error, and its root-mean-square error in a change, were: density 1% low and 5% (45 cases); Young's modulus 18% low and 21% (29 cases); index 1% high and 3% (34 cases); dielectric constant κ 3% low and 37% (76 cases); Tauc gap 13% low and 23% (31 cases, and 1 with no value). Over amorphous materials of all sorts, they were 1% high and 2% for 50 bond lengths, and 1% high and 13% for 53 coordination numbers. No formation energy or thermal conductivity was compared.", "properties": {"density": {"bar": "met", "least_change_taken_as_resolved": "12%"}, "Young's modulus": {"bar": "missed, with an error in a change of 21% (23% among films), against a bar of 11% and 64% for predicting no change", "least_change_taken_as_resolved": "26%"}, "refractive index": {"bar": "missed, with an error in a change of 4.1% among films, against a bar of 3.5% and 19% for predicting no change", "least_change_taken_as_resolved": "7%"}, "dielectric constant κ": {"bar": "missed, with an error in a change of 37% (45% among films), against a bar of 15% and 90% for predicting no change", "least_change_taken_as_resolved": "57%"}, "Tauc gap": {"bar": "missed, with an error in a change of 23%, against a bar of 9% and 39% for predicting no change", "least_change_taken_as_resolved": "26%"}, "mean bond length": {"bar": "missed, with an error in a change of 2.7% among films, against a bar of 2% and 22% for predicting no change", "least_change_taken_as_resolved": "4%"}, "mean coordination number": {"bar": "missed, with an error in a change of 13% (15% among films), against a bar of 10% and 69% for predicting no change", "least_change_taken_as_resolved": "17%"}}}, "atoms_in_the_cell": {"B": 2, "Ge": 2, "O": 67, "Si": 30}, "density_g_per_cm3": 2.346, "youngs_modulus_gpa": 69.383, "mean_coordination": 3.941, "mean_bond_length_angstrom": 1.616, "formation_energy_ev_per_atom": -2.858, "bulk_modulus_gpa": 38.698, "shear_modulus_gpa": 28.881, "failures": [], "structure_from_the_learned_potential": {"cubic_cell_side_angstrom": 11.384, "positions_angstrom": {"B": [[0.754, 6.266, 11.153], [8.781, 6.598, 9.736]], "Ge": [[2.265, 8.882, 9.287], [8.885, 3.285, 2.152]], "O": [[3.068, 10.959, 1.802], [7.57, 2.404, 2.926], [7.728, 1.174, 0.595], [0.147, 0.336, 0.569], [1.796, 9.742, 3.817], [8.567, 2.637, 9.723], [6.752, 6.759, 6.541], [7.38, 11.274, 7.499], [8.384, 7.136, 8.556], [4.676, 10.428, 3.698], [1.632, 2.194, 5.411], [6.7, 8.746, 3.102], [8.142, 3.759, 0.637], [0.884, 8.344, 8.305], [4.762, 11.047, 6.691], [9.113, 5.269, 9.848], [7.894, 5.35, 4.595], [0.455, 5.187, 0.546], [3.629, 5.653, 4.562], [4.017, 4.871, 8.873], [2.218, 10.038, 6.264], [10.406, 9.571, 10.887], [8.427, 9.267, 1.193], [10.711, 6.279, 7.402], [5.827, 0.102, 9.488], [8.841, 7.456, 10.809], [5.48, 0.91, 2.015], [5.979, 2.319, 7.973], [7.722, 11.164, 2.832], [9.969, 6.922, 4.363], [0.923, 1.309, 3.068], [3.503, 5.627, 1.841], [9.666, 4.666, 2.849], [6.63, 8.975, 8.068], [3.418, 9.941, 8.56], [3.482, 1.415, 3.634], [6.13, 2.567, 10.576], [1.556, 6.344, 2.957], [1.831, 5.92, 7.913], [6.353, 1.412, 5.597], [0.205, 6.411, 9.915], [3.127, 8.329, 1.991], [1.187, 2.67, 0.98], [4.768, 8.079, 4.823], [2.185, 7.631, 5.391], [1.669, 7.141, 0.262], [4.098, 6.732, 6.961], [11.252, 8.947, 5.454], [8.404, 4.864, 7.101], [7.973, 9.985, 10.014], [3.899, 2.19, 9.503], [3.291, 7.436, 9.454], [6.117, 4.132, 6.043], [4.062, 2.622, 6.173], [6.632, 10.043, 5.297], [2.239, 3.704, 3.381], [10.88, 3.269, 10.504], [9.223, 9.301, 3.791], [10.42, 3.735, 8.066], [2.104, 3.977, 10.349], [2.161, 3.284, 7.843], [2.567, 0.826, 7.469], [10.113, 2.087, 1.889], [8.771, 8.417, 6.301], [1.606, 9.936, 10.501], [0.805, 9.46, 1.521], [10.337, 4.572, 5.418]], "Si": [[7.658, 2.527, 11.063], [1.467, 9.07, 5.234], [5.663, 9.276, 4.23], [3.368, 6.258, 8.317], [6.939, 10.423, 8.83], [7.233, 5.28, 6.072], [2.061, 2.161, 3.851], [9.707, 3.781, 9.532], [4.197, 0.265, 2.763], [7.098, 1.059, 2.104], [0.369, 10.175, 0.14], [7.625, 7.88, 7.348], [2.219, 9.65, 2.283], [2.737, 5.216, 3.274], [8.873, 9.074, 11.044], [2.453, 6.895, 1.674], [5.647, 2.642, 6.427], [2.586, 2.235, 6.706], [9.49, 5.394, 4.276], [0.534, 6.753, 8.356], [3.078, 3.553, 9.155], [3.688, 7.033, 5.426], [3.259, 10.793, 7.211], [10.02, 4.854, 6.981], [0.814, 3.754, 11.263], [0.218, 1.554, 1.628], [6.313, 11.301, 6.258], [8.05, 9.587, 2.723], [9.788, 8.4, 5.015], [5.454, 1.72, 9.379]]}}, "structure_relaxed_by_dft": {"cubic_cell_side_angstrom": 11.378, "positions_angstrom": {"B": [[0.739, 6.259, 11.144], [8.772, 6.584, 9.729]], "Ge": [[2.275, 8.873, 9.299], [8.876, 3.298, 2.142]], "O": [[3.058, 10.962, 1.803], [7.567, 2.413, 2.925], [7.719, 1.182, 0.594], [0.135, 0.322, 0.579], [1.816, 9.734, 3.829], [8.575, 2.62, 9.716], [6.741, 6.757, 6.535], [7.387, 11.264, 7.495], [8.386, 7.128, 8.545], [4.671, 10.431, 3.699], [1.62, 2.202, 5.419], [6.687, 8.739, 3.094], [8.131, 3.768, 0.627], [0.898, 8.34, 8.306], [4.769, 11.046, 6.702], [9.101, 5.252, 9.832], [7.897, 5.365, 4.583], [0.451, 5.179, 0.551], [3.622, 5.648, 4.559], [4.033, 4.859, 8.867], [2.231, 10.026, 6.274], [10.408, 9.541, 10.883], [8.423, 9.262, 1.194], [10.716, 6.277, 7.386], [5.832, 0.104, 9.481], [8.83, 7.442, 10.803], [5.467, 0.925, 2.015], [5.971, 2.315, 7.961], [7.704, 11.161, 2.829], [9.98, 6.93, 4.355], [0.906, 1.313, 3.074], [3.491, 5.624, 1.833], [9.664, 4.68, 2.832], [6.624, 8.968, 8.066], [3.426, 9.939, 8.575], [3.466, 1.417, 3.642], [6.13, 2.58, 10.556], [1.55, 6.353, 2.957], [1.841, 5.913, 7.919], [6.348, 1.406, 5.582], [0.192, 6.401, 9.905], [3.129, 8.33, 1.985], [1.194, 2.653, 0.973], [4.753, 8.076, 4.818], [2.174, 7.62, 5.406], [1.662, 7.138, 0.255], [4.103, 6.727, 6.962], [11.246, 8.956, 5.459], [8.408, 4.867, 7.079], [7.976, 9.975, 10.008], [3.894, 2.183, 9.503], [3.309, 7.428, 9.459], [6.12, 4.126, 6.029], [4.054, 2.627, 6.17], [6.625, 10.026, 5.3], [2.219, 3.708, 3.381], [10.889, 3.27, 10.489], [9.21, 9.303, 3.792], [10.418, 3.731, 8.048], [2.119, 3.993, 10.358], [2.155, 3.284, 7.852], [2.57, 0.825, 7.47], [10.104, 2.101, 1.869], [8.769, 8.407, 6.297], [1.615, 9.923, 10.518], [0.796, 9.449, 1.538], [10.339, 4.568, 5.399]], "Si": [[7.655, 2.532, 11.05], [1.468, 9.065, 5.245], [5.653, 9.269, 4.227], [3.38, 6.249, 8.32], [6.942, 10.414, 8.828], [7.229, 5.282, 6.057], [2.046, 2.165, 3.857], [9.709, 3.771, 9.518], [4.188, 0.274, 2.766], [7.088, 1.069, 2.105], [0.366, 10.157, 0.15], [7.621, 7.872, 7.345], [2.217, 9.648, 2.288], [2.728, 5.215, 3.27], [8.87, 9.059, 11.039], [2.448, 6.897, 1.667], [5.643, 2.638, 6.412], [2.58, 2.236, 6.711], [9.495, 5.404, 4.262], [0.538, 6.749, 8.349], [3.082, 3.551, 9.159], [3.681, 7.025, 5.429], [3.267, 10.786, 7.221], [10.024, 4.853, 6.964], [0.822, 3.75, 11.263], [0.211, 1.55, 1.627], [6.317, 11.292, 6.255], [8.038, 9.585, 2.72], [9.785, 8.405, 5.012], [5.45, 1.719, 9.371]]}}, "run_times": ["melt and quench on the learned potential PET-MAD-S 1.6 (with VASP's single points, to correct its pressure), 6 runs (99 to 101 atoms): 3,677 to 11,070 s each on 4 vCPUs (AMD EPYC, Intel Xeon).", "r²SCAN+rVV10 relaxation in VASP, 6 runs (99 to 101 atoms): 489 to 1,337 s each on 16 vCPUs (AMD EPYC, Intel Xeon).", "r²SCAN response to a field in VASP, 4 runs (101 atoms): 788 to 1,853 s each on 16 vCPUs (AMD EPYC, Intel Xeon).", "r²SCAN response to a field in VASP (again, by damped steps, as the Born charges had missed their sum rule), 2 runs (101 atoms): 1,474 to 2,873 s each on 16 vCPUs (AMD EPYC, Intel Xeon).", "r²SCAN+rVV10 force constants in VASP, 4 runs (101 atoms): 896 to 1,240 s each on 16 vCPUs (AMD EPYC, Intel Xeon).", "r²SCAN+rVV10 elastic constants in VASP, 6 runs (99 to 101 atoms): 1,725 to 2,949 s each on 16 vCPUs (AMD EPYC, Intel Xeon).", "HSE06 levels in VASP, 4 runs (101 atoms): 123 to 200 s each on 16 vCPUs (AMD EPYC).", "r²SCAN optical spectrum in VASP, 4 runs (101 atoms): 361 to 1,042 s each on 16 vCPUs (AMD EPYC, Intel Xeon)."]}